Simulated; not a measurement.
{"formula": "B4H10", "space_group": "P2_1/c", "property": "band gap", "method": {"name": "HSE06, without phonons or spin–orbit coupling, but for the values that name the coupling", "program": "dft", "known_error": "In our tests on crystals of molecules or rare-gas atoms, HSE06's gap was 2 to 4.6 eV narrower than our G₀W₀'s and 3.8 narrower than one measured band gap, though 0.3 above one edge of absorption."}, "notes": ["Coordinates of k are in the reciprocal axes of the conventional cell."], "values": {"band_gap_eV": 7.26, "gap_type": "indirect", "valence_top_at": "zone-boundary point k = (0.5, 0, 0)", "conduction_bottom_at": "Γ", "least_direct_gap_eV": 7.4, "least_direct_gap_at": "Γ", "band_gap_with_spin_orbit_eV": 7.26}, "structure": {"cell": {"a": 5.64, "b": 9.886, "c": 8.805, "beta": 112.58}, "sites": [["B", "4e", 0.0694, 0.2083, 0.3918], ["B", "4e", 0.09, 0.5857, 0.2716], ["B", "4e", 0.2509, 0.7318, 0.2689], ["B", "4e", 0.3975, 0.5708, 0.2473], ["H", "4e", 0.0498, 0.565, 0.392], ["H", "4e", 0.0901, 0.1844, 0.5294], ["H", "4e", 0.1124, 0.0734, 0.3561], ["H", "4e", 0.1373, 0.7009, 0.6389], ["H", "4e", 0.192, 0.0156, 0.7336], ["H", "4e", 0.2351, 0.2275, 0.8733], ["H", "4e", 0.3073, 0.6994, 0.8877], ["H", "4e", 0.399, 0.5408, 0.1159], ["H", "4e", 0.4287, 0.0343, 0.1324], ["H", "4e", 0.442, 0.7096, 0.231]], "relaxed_in": "r²SCAN+rVV10", "starting_structure": "a calculated one from the Materials Project"}, "ground_state": {"method": "r²SCAN+rVV10", "program": "dft", "energy_above_hull_meV_per_atom": 7, "band_gap_eV": 6.37, "magnetic_order": "none"}, "notes_on_the_results": {"notes": ["Spin–orbit coupling doesn't change the gap in r²SCAN on this structure, and so is taken not to change HSE06's."]}, "run_times": {"this_property": ["HSE06 single point with band energies (56 atoms, 12 k-points, bands at 7 k-points): 14 s on 16 vCPUs (AMD EPYC).", "r²SCAN single point, 2 runs (56 atoms): 6 s (24 k-points) and 12 s (90 k-points) on 16 vCPUs (AMD EPYC).", "r²SCAN single point with band energies, 2 runs (56 atoms, 24 k-points): 7 s (bands at 10 k-points) and 13 s (bands at 79 k-points) on 16 vCPUs (AMD EPYC).", "r²SCAN+SOC single point with band energies (56 atoms, 24 k-points, with a search for the band edges over many further k-points): 14 s on 16 vCPUs (AMD EPYC).", "Together these used 18 vCPU-minutes.", "Of these, the runs added for a study of the band edges with spin–orbit coupling (methods run: r²SCAN, r²SCAN+SOC) used 14 vCPU-minutes.", "A calculation may also rest on runs that weren't added for it."]}}